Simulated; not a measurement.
{"step": "NH3* + F* → NH2* + HF*", "face": "CsCl-type RuSi(110)", "about": "Part of a network of reactions for the thermal atomic layer deposition of RuSi on itself. The slab was cut from the crystal at rev-vdW-DF2's lattice (a = 2.931 Å), and is 6.3 Å thick, with its lowest 50% of atoms held and Ru and Si outermost. In rev-vdW-DF2 it had the lowest surface energy of 8 endings of 5 low-index faces that aren't polar, each in its smallest cell, at chemical potentials midway between those of the film's equilibria with its two neighbouring solids. In rev-vdW-DF2's tests of this slab with Cl, CO and an adatom, a finer k-mesh than the energies' moved an energy of adsorption by up to 0.03 eV (1.5%), a wider cell (where the site was the same) by 0.02 eV (1.1%), and more held layers by 0.04 eV (2.2%), where the percentages are of those energies' mean size. The film is taken to be this form of the crystal, though it may grow in another, or be amorphous.", "method": "Plane-wave PAW DFT in our DFT code. rev-vdW-DF2 made the structures and vibrations, from starts that learned potentials proposed, and r²SCAN+rVV10, optB88-vdW and RPBE are single points on those structures. optB88-vdW is close kin to rev-vdW-DF2, so their agreement shows little, and RPBE has no dispersion, so it binds large fragments too weakly. A star marks what is adsorbed. Each fragment is alone in its cell on a clean face, where a film that grows is crowded and rough. Energies are electronic, with no zero-point energy unless they say so. The slab is Ru32Si32, with its lowest 32 atoms held, in a cell of 0.97 nm² by 22.5 Å, with a dipole correction. Its k-mesh is 2×2 shifted for structures and 3×3 for energies, which are extrapolated from a Gaussian smearing of 0.2 eV. Each energy had a search for lower electronic states. rev-vdW-DF2's also tested for a magnet, and the other methods have spin only where it found one. Wavenumbers are with the slab held still, so by the reduced mass the stretch of a bond to one of its atoms is too low, by up to about half where that atom is much the lighter. Reactants and products are each at their lowest found, and apart, from runs that aren't among those timed here. Atoms count as bonded within 1.22 times the sum of their covalent radii plus 0.1 Å, and hollows of different stacking aren't told apart.", "search": "The learned potential PET-MAD began 18 scans and 40 guesses with the bonds half made, and refined the lowest, which it also tried at 24 other places. Another learned potential climbed from 32 copies of the lowest tops. DFT tried 2 of the lowest paths, and a lower one may exist. Moves between sites and conformers are taken to be faster than the step. One calculator jumped between all these structures, which is the likely cause of any warning on its trajectory's energy.", "known_errors": ["Against 15 barriers of small molecules on Ru, Rh, Ir and NiAl, derived from measurements (three are those of functionals that match molecular beams, one of them RPBE), the mean absolute error was 0.41 eV (46% of the mean size) in rev-vdW-DF2, 0.50 (55%) in r²SCAN+rVV10, 0.35 (39%) in optB88-vdW and 0.16 (18%) in RPBE. On average rev-vdW-DF2 put the 7 from the gas 0.56 eV (77%) too low, the 5 splittings on the surface 0.29 eV (31%) too low and the 3 recombinations 0.28 eV (22%) too high. In rev-vdW-DF2, 29 differences between them of over 0.2 eV (0.87 on average) were 58% off, and 86% had the right sign. So rev-vdW-DF2 missed our pass mark (0.2 eV and 25%, with differences under 50% off and 85% right in sign). RPBE met it. Trends between faces are barely tested. No measured case had a halogen, a precursor or a large ligand, or was on Mo or a silicide.", "A random 162 steps were searched again on PET-MAD alone, about three times as hard and from another seed. In rev-vdW-DF2 its top was over 0.1 eV lower (about 14% of a typical barrier) in 24, and that much higher in 11. Only 10 of the lower ones were converged saddles that lead to the products, and those were at most 0.5 eV lower.", "As a test of the program alone, VASP made r²SCAN+rVV10 single points on the same structures for 1099 steps of smaller fragments without spin. Its barriers differed from our DFT code's by a mean 0.004 eV (0.6% of their mean size), and by at most 0.03."], "outcome": "The top is a saddle that was converged on DFT's forces, with a negative curvature along its mode. DFT relaxations from its two sides gave the structures before and after it. Those could stop at 0.05 eV/Å, so either may be a shelf and no true minimum.", "top_above_the_reactants_eV": {"rev-vdW-DF2": 1.47, "r²SCAN+rVV10": 1.57, "optB88-vdW": 1.5, "RPBE": 1.39, "range": "0.18 eV, 12% of their mean size (0.10 eV without RPBE)"}, "reaction_energy_eV": {"rev-vdW-DF2": 1.32, "r²SCAN+rVV10": 1.41, "optB88-vdW": 1.41, "RPBE": 1.27, "range": "0.14 eV, 10% of their mean size (0.09 eV without RPBE)", "signs": "agree"}, "rates": {"about": "By transition-state theory, at kT/h over the highest in free energy of the top and the two sides, with no tunnelling, diffusion or count of equivalent paths. Where two fragments meet, a constant is per site, and is to be multiplied by both coverages. The adsorbate's atoms vibrate harmonically on a rigid slab, with imaginary modes and those under 50 cm⁻¹ raised to that, which understates the entropy of what is loosely bound.", "°C": [200, 300, 400], "forward": {"rev-vdW-DF2_zero_point_change_to_the_top_eV": -0.08, "rev-vdW-DF2_prefactor_over_the_top_at_300_°C_per_s": "3.2e+12", "log10_rate_constant_per_s": {"rev-vdW-DF2": [-2.3, 0.3, 2.2], "r²SCAN+rVV10": [-3.3, -0.5, 1.4], "optB88-vdW": [-2.6, 0.1, 1.9], "RPBE": [-1.4, 1.1, 2.8], "range": [1.9, 1.6, 1.4], "range_without_RPBE": [1.0, 0.8, 0.8]}}, "backward": {"rev-vdW-DF2_zero_point_change_to_the_top_eV": 0.02, "rev-vdW-DF2_prefactor_over_the_top_at_300_°C_per_s": "8.0e+11", "log10_rate_constant_per_s": {"rev-vdW-DF2": [10.1, 10.4, 10.6], "r²SCAN+rVV10": [10.1, 10.4, 10.6], "optB88-vdW": [10.8, 11.0, 11.1], "RPBE": [10.5, 10.7, 10.8], "range": [0.7, 0.6, 0.5], "range_without_RPBE": [0.7, 0.6, 0.5]}}}, "in_rev-vdW-DF2": {"apart": {"NH3*": "N to 1 Ru", "F*": "F to 1 Si", "HF*": "no bond to the slab", "NH2*": "N to 1 Ru and 1 Si"}, "along_the_path": {"before": {"eV_against_the_top_on_the_structures_mesh": -0.71, "parting_N1–H2_Å": 1.08, "forming_H2–F5_Å": 1.52, "bonded": "N to 1 Si; F to 1 Ru"}, "top": {"eV_against_the_top_on_the_structures_mesh": 0.0, "parting_N1–H2_Å": 1.83, "forming_H2–F5_Å": 0.96, "bonded": "N to 1 Si"}, "after": {"eV_against_the_top_on_the_structures_mesh": -0.28, "parting_N1–H2_Å": 2.9, "forming_H2–F5_Å": 0.95, "bonded": "N to 1 Ru and 1 Si"}}, "at_the_top": {"bonds_to_the_slab_Å": {"N1–Si(s)": [1.82]}, "own_bonds_Å": {"N1–H3": 1.03, "N1–H4": 1.03, "H2–F5": 0.96}, "bader_charge_e": -0.75, "bader_charges_e": {"N1": -1.41, "H2": 0.67, "H3": 0.37, "H4": 0.37, "F5": -0.75}, "work_function_eV": {"clean": 5.14, "with_it": 5.08}, "largest_move_of_a_slab_atom_Å": 0.44, "wavenumbers_cm-1": "98i 24 65 156 196 391 485 602 687 841 875 1484 3300 3317 3423", "structure_Å": "N1 0.00 0.00 2.07; H2 -1.74 -0.22 2.59; H3 0.24 -0.83 2.62; H4 0.11 0.84 2.65; F5 -2.59 -0.34 3.03; Si(s) 0.80 0.08 0.44"}}, "run_times": ["a search for a fragment's poses with the learned potential PET-MAD (68 atoms): 48 s on 16 vCPUs (AMD EPYC).", "a search for a step's saddles with the learned potential PET-MAD (69 atoms): 1,363 s on 16 vCPUs (AMD EPYC).", "rev-vdW-DF2 search for a saddle and its ends in our DFT code, with the learned potential PET-MAD choosing the steps, 2 runs (69 atoms): 326 to 1,179 s each on 16 vCPUs (AMD EPYC, Intel Xeon).", "rev-vdW-DF2 relaxation of a slab in our DFT code (64 atoms): 22 s on 16 vCPUs (AMD EPYC).", "rev-vdW-DF2 single point on a slab in our DFT code, with a search for lower electronic states, 3 runs (64 to 69 atoms): 13 to 173 s each on 16 vCPUs (AMD EPYC).", "r²SCAN+rVV10 single point on a slab in our DFT code, with a search for lower electronic states, 2 runs (64 to 69 atoms): 57 to 87 s each on 16 vCPUs (AMD EPYC).", "optB88-vdW single point on a slab in our DFT code, with a search for lower electronic states, 2 runs (64 to 69 atoms): 25 to 29 s each on 16 vCPUs (AMD EPYC).", "RPBE single point on a slab in our DFT code, with a search for lower electronic states, 2 runs (64 to 69 atoms): 15 to 106 s each on 16 vCPUs (AMD EPYC, Intel Xeon).", "searches for saddles and their ends with a learned potential, and not DFT (69 atoms): 39 s on one shared H100.", "rev-vdW-DF2 force constants of an adsorbate by finite differences in our DFT code (69 atoms): 396 s on 16 vCPUs (Intel Xeon)."]}